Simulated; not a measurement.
{"formula": "Zr2Sb2S7", "space_group": "Imm2", "property": "orbital make-up of the electronic states", "method": {"name": "r²SCAN+rVV10, with Löwdin's projections of the states", "program": "our DFT code", "known_error": "In our tests on 61 crystals, our DFT code and VASP agreed within 0.05 eV on a centre and 1 point on a share nine times in ten, but another choice of orbitals often changes a share by 10 to 60% of itself, and typically moves a centre by 0.1 eV, or by 0.3 for an early metal's d and 0.7 for a metal's p."}, "notes": ["Our DFT code projects the states on free atoms' orbitals, made orthogonal by Löwdin's method, and our own script averages over energy, so counts and shares are approximate.", "A shell's centre is the mean energy of the middle 80% of its filled states, over all its element's atoms, and its marks are the means around their 10% and 90% points. Its count includes its share of the bonds, so a formally empty shell has one too.", "Energies are from the valence-band top, and states are counted down to −17 eV. A shell may have gaps between its marks, so its centre is a mean and needn't be a level. Weight in a distant band can pull a mark far out, and the centre too.", "The shares of the highest filled and the lowest empty state are means over any states that are degenerate with them. Those within 0.3 eV can differ, since a flatter band nearby can outweigh that state.", "The rest of the states lies in shells that aren't named, such as most elements' outer s, or in no orbital, as between the atoms. Most metals' empty p shells aren't projected on, so their neighbours' counts and shares take in part of that weight.", "These states are calculated without spin–orbit coupling, which would split Sb 5p.", "The remaining notes are on the crystal's structure and ground state.", "Without spin–orbit coupling, a narrow gap in r²SCAN+rVV10 of a compound of Sb, Te, Hg or Tl can be too wide as well as too narrow."], "caution": "The crystal's structure or ground state is in some doubt; see the notes after the results.", "values": {"filled_shells": {"Zr 4d": {"electrons_per_atom": 2.7, "centre_eV": null, "lower_mark_eV": null, "upper_mark_eV": -1.0}, "Sb 5s": {"electrons_per_atom": 1.8, "centre_eV": -8.23, "lower_mark_eV": -13.7, "upper_mark_eV": -2.2}, "Sb 5p": {"electrons_per_atom": 2.4, "centre_eV": null, "lower_mark_eV": null, "upper_mark_eV": -1.0}, "S 3p": {"electrons_per_atom": 4.6, "centre_eV": -2.44, "lower_mark_eV": -5.1, "upper_mark_eV": -0.7}}, "shares_within_0.3_eV_of_the_valence_band_top_percent": {"S 3p": 80, "Sb 5p": 7, "Zr 4d": 5, "Sb 5s": 4, "the rest": 4}, "shares_within_0.3_eV_of_the_conduction_band_bottom_percent": {"Zr 4d": 67, "S 3p": 15, "Sb 5p": 9, "the rest": 8}, "shares_of_the_highest_filled_state_percent": {"S 3p": 82, "Sb 5p": 6, "Zr 4d": 5, "Sb 5s": 3, "the rest": 4}, "shares_of_the_lowest_empty_state_percent": {"Zr 4d": 73, "Sb 5p": 10, "S 3p": 9, "Sb 5s": 1, "the rest": 7}}, "structure": {"cell": {"a": 3.691, "b": 13.596, "c": 11.234}, "sites": [["Zr", "2a", 0, 0, 0], ["Zr", "2b", 0, 0.5, 0.2041], ["Sb", "4d", 0, 0.216, 0.4916], ["S", "2a", 0, 0, 0.5397], ["S", "4d", 0, 0.1119, 0.8238], ["S", "4d", 0, 0.3076, 0.1375], ["S", "4d", 0, 0.3884, 0.586]], "relaxed_in": "r²SCAN+rVV10", "starting_structure": "a calculated one from the Alexandria database"}, "ground_state": {"method": "r²SCAN+rVV10", "program": "our DFT code", "energy_above_hull_meV_per_atom": 88, "magnetic_order": "none"}, "notes_on_the_results": {"notes": ["Part of Zr 4d lies far down, among the s bands, which pull its lower mark down to −10.0 eV, and can pull its centre too, which comes out at −3.09 eV, so neither is given as a value.", "Part of Sb 5p lies far down, among the s bands, which pull its lower mark down to −11.5 eV, and can pull its centre too, which comes out at −3.91 eV, so neither is given as a value.", "The remaining notes are on the crystal's structure and ground state.", "The crystal's relaxation moved far from the starting structure."]}, "run_times": {"this_property": ["Our DFT code, r²SCAN+rVV10 single point with density of states (11 atoms, 7×7×7 k-mesh, 16×16×16 k-mesh for the density of states): 2.1 min on 16 vCPUs (AMD EPYC)."]}}